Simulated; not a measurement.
{"fragment": "Ni(CO)", "formula": "NiCO", "face": "δ-Ni₂Si(100)", "about": "Part of a network of reactions for the thermal atomic layer deposition of Ni2Si on itself. The slab was cut from the crystal at rev-vdW-DF2's lattice (a = 5.016, b = 3.715, c = 7.040 Å), and is 6.9 Å thick, with its lowest 44% of atoms held and Ni outermost. In rev-vdW-DF2 it had the lowest surface energy, by only 1 to 3%, of 57 endings of 9 low-index faces that aren't polar, each in its smallest cell, at chemical potentials midway between those of the film's equilibria with its two neighbouring solids. In rev-vdW-DF2's tests of this slab with Cl, CO and an adatom, a finer k-mesh than the energies' moved an energy of adsorption by up to 0.007 eV (0.5%), a wider cell (where the site was the same) by 0.009 eV (0.7%), and more held layers by 0.07 eV (5.0%), where the percentages are of those energies' mean size. The film is taken to be this form of the crystal, though it may grow in another, or be amorphous.", "method": "Plane-wave PAW DFT. rev-vdW-DF2 made the structures and vibrations, from starts that learned potentials proposed, and r²SCAN+rVV10, optB88-vdW and RPBE are single points on those structures. optB88-vdW is close kin to rev-vdW-DF2, so their agreement shows little, and RPBE has no dispersion, so it binds large fragments too weakly. A star marks what is adsorbed. Each fragment is alone in its cell on a clean face, where a film that grows is crowded and rough. Energies are electronic, with no zero-point energy unless they say so. The slab is Ni48Si24, with its lowest 32 atoms held, in a cell of 1.05 nm² by 22.5 Å, with a dipole correction. Its k-mesh is 2×2 shifted for structures and 3×3 for energies, which are extrapolated from a Gaussian smearing of 0.2 eV. Each energy had a search for lower electronic states. rev-vdW-DF2's also tested for a magnet, and the other methods have spin only where it found one. Free molecules and solids were relaxed in rev-vdW-DF2 too, in cells and meshes of their own, and each method has one cutoff for them and the slab. Atoms count as bonded within 1.22 times the sum of their covalent radii plus 0.1 Å, and hollows of different stacking aren't told apart. Wavenumbers are with the slab held still, so by the reduced mass the stretch of a bond to one of its atoms is too low, by up to about half where that atom is much the lighter.", "search": "The learned potential PET-MAD relaxed 112 starts, which were made by docking it at random sites. It then tried 64 changes to the lowest. Another learned potential relaxed 144 more starts. DFT relaxed 4 of the proposed structures.", "known_errors": ["Against 9 binding energies of H, O and small molecules on Ru, Rh and Ir, derived from measurements, the mean absolute error was 0.33 eV (29% of the mean size) in rev-vdW-DF2, 0.49 (43%) in r²SCAN+rVV10, 0.33 (29%) in optB88-vdW and 0.29 (25%) in RPBE. In rev-vdW-DF2, all of them were too strong. RPBE's error is mostly that of NH₃ and two alkanes, which it binds too weakly or not at all. In rev-vdW-DF2, 7 differences between them of over 0.2 eV (0.61 on average) were 25% off, and 100% had the right sign. So rev-vdW-DF2 missed our pass mark (0.2 eV and 25%, with differences under 50% off and 85% right in sign). Trends between faces are barely tested. No measured case had a halogen, a precursor or a large ligand, or was on Mo or a compound.", "In all 26 whole reactions that were checked against tabulated enthalpies (of metal halides, carbonyls and RuO₄), all four methods put the way from the gaseous precursor to the film too far uphill, by a mean 1.6 to 1.9 eV a molecule (47% to 57% of the mean size). Their spread doesn't show this error, and how it's shared among the steps is unknown.", "A random 75 early fragments were searched again, about three times as hard and from another seed. In rev-vdW-DF2 that found a state over 0.1 eV lower (3% of a mean formation energy) in 6 of them, by at most 0.8 eV. The larger ones among them had had about 50 to 65 starts on PET-MAD, where later ones have 112."], "formation_energy_eV": {"reaction": "Ni(solid) + CH4(g) + H2O(g) → Ni(CO)* + 3 H2(g)", "rev-vdW-DF2": 0.94, "r²SCAN+rVV10": 1.2, "optB88-vdW": 0.83, "RPBE": 1.11, "range": "0.37 eV, 36% of their mean size (0.37 eV without RPBE)", "signs": "agree"}, "in_rev-vdW-DF2": {"bonded": "Ni to 3 Ni and 3 Si", "bonds_to_the_slab_Å": {"Ni1–Si(s)": [2.35, 2.35, 2.56], "Ni1–Ni(s)": [2.4, 2.54, 2.54]}, "own_bonds_Å": {"Ni1–C2": 1.77, "C2–O3": 1.15}, "bader_charge_e": -0.13, "bader_charges_e": {"Ni1": 0.05, "C2": 0.93, "O3": -1.1}, "work_function_eV": {"clean": 4.95, "with_it": 5.14}, "d_band_centre_of_the_bonded_atoms_when_clean_eV": -1.65, "largest_move_of_a_slab_atom_Å": 0.35, "wavenumbers_cm-1": "39 40 128 165 183 377 379 497 2024", "poses_and_their_eV_above_it_on_the_structures_mesh": [["Ni to 3 Ni and 3 Si", 0.0], ["Ni to 4 Ni and 2 Si; C to 1 Ni", 0.29]], "structure_Å": "Ni1 0.00 0.00 0.43; C2 0.07 0.09 2.19; O3 0.10 0.14 3.34; Ni(s) -0.12 -0.13 -1.97; Si(s) -1.69 -1.78 -0.29; Si(s) 2.07 -0.54 -0.56; Si(s) -0.65 2.04 -0.56; Ni(s) 0.48 -2.22 -0.72; Ni(s) -2.24 0.36 -0.72"}, "run_times": ["a search for a fragment's poses with the learned potential PET-MAD (75 atoms): 442 s on 16 vCPUs (AMD EPYC).", "relaxations with a learned potential, and not DFT (75 atoms): 34 s on one shared H100.", "rev-vdW-DF2 relaxation of a slab, 5 runs (72 to 75 atoms): 23 to 223 s each on 16 vCPUs (AMD EPYC).", "rev-vdW-DF2 single point on a slab, with a search for lower electronic states, 3 runs (72 to 75 atoms): 21 to 200 s each on 16 vCPUs (AMD EPYC).", "r²SCAN+rVV10 single point on a slab, with a search for lower electronic states, 2 runs (72 to 75 atoms): 89 to 160 s each on 16 vCPUs (AMD EPYC).", "optB88-vdW single point on a slab, with a search for lower electronic states, 2 runs (72 to 75 atoms): 32 to 53 s each on 16 vCPUs (AMD EPYC).", "RPBE single point on a slab, with a search for lower electronic states, 2 runs (72 to 75 atoms): 26 to 31 s each on 16 vCPUs (AMD EPYC).", "rev-vdW-DF2 force constants of an adsorbate by finite differences in the DFT code (75 atoms): 283 s on 16 vCPUs (AMD EPYC)."]}